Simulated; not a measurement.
{"formula": "Ca2NiIn3", "space_group": "Pmm2", "property": "plasma frequency and Fermi velocity", "method": {"name": "r²SCAN", "program": "The DFT code and BoltzTraP2 26.3.1", "known_error": "In our tests on 28 metals, its plasma frequencies missed the measured ones by 13% in the median and were mostly too high, most of all in the magnets Fe and FeSn, at 1.7 and 2.6 times the measured."}, "notes": ["BoltzTraP2 interpolated the bands from 1560 irreducible k-points. The sums over the Fermi surface are at 300 K, without spin–orbit coupling. The plasma frequency is Drude's, unscreened. All electrons are taken to have one mean free path λ, which isn't calculated. Correlations that make electrons heavier are left out."], "values": {"plasma_frequency_eV": 4.73, "rms_fermi_velocity_1e5_m_per_s": 6.44, "resistivity_times_mean_free_path_1e-16_ohm_m2": 15.3, "lowest_plasma_frequency_eV": 3.86, "highest_plasma_frequency_eV": 5.94, "resistivity_times_mean_free_path_along_best_axis_1e-16_ohm_m2": 10.7, "resistivity_times_mean_free_path_along_worst_axis_1e-16_ohm_m2": 23.7}, "structure": {"cell": {"a": 3.761, "b": 4.701, "c": 8.338}, "sites": [["Ca", "1a", 0, 0, 0], ["Ca", "1b", 0, 0.5, 0.4534], ["Ni", "1c", 0.5, 0, 0.2966], ["In", "1c", 0.5, 0, 0.6091], ["In", "1d", 0.5, 0.5, 0.1545], ["In", "1d", 0.5, 0.5, 0.805]], "relaxed_in": "r²SCAN", "starting_structure": "a calculated one from the Alexandria database"}, "ground_state": {"method": "r²SCAN", "program": "dft", "energy_above_hull_meV_per_atom": 101, "magnetic_order": "none"}, "notes_on_the_results": {"notes": ["The plasma frequency is 5.94 eV along a, 4.13 along b and 3.86 along c, with a root mean square of 4.73. On their own k-mesh, these sums have 0.51 states per eV and atom at the Fermi level.", "The resistivity times λ is 10.7 × 10⁻¹⁶ Ω m² along a, 16.6 along b and 23.7 along c, with a harmonic mean of 15.3."]}, "run_times": {"this_property": ["r²SCAN single point with band energies (6 atoms, 320 k-points, bands at 100 k-points): 40 s on 4 vCPUs (Intel Xeon).", "r²SCAN single point with band energies, 6 runs (6 atoms, 320 k-points): from 9 s (bands at 320 k-points) to 32 s (bands at 1,560 k-points) on 16 vCPUs, summing to 94 s.", "BoltzTraP2, band interpolation and Boltzmann transport, 4 runs (6 atoms, 5 bands): from 6 s (100 irreducible k-points) to 16 s (1,560 irreducible k-points) on 4 vCPUs (Intel Xeon), summing to 39 s.", "Together these used 30 vCPU-minutes."]}}